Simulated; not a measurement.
{"formula": "CuInSe2", "space_group": "I-42d", "property": "core-level binding energy in X-ray photoemission", "of": {"line": "In 3d5/2"}, "method": {"name": "HSE06 without the valence electrons' spin–orbit coupling, with a core electron taken out of one atom in a supercell of 64 atoms, and the valence electrons relaxed (ΔSCF)", "program": "dft", "known_error": "In our tests without moments, this calculation in HSE06 put 15 measured lines of elements past Ti too low by 0.4 to 2.8 eV, so only differences between one element's crystals should be set against measurements."}, "notes": ["Counted from the valence band's top, an energy tells as much of that top as of the atom's charge, and a spectrum that is counted from the Fermi level would lie higher.", "The energies are the calculation's own, with no measured line to set their scale. In the supercell, the DFT code's search for a lower state of the electrons was off. Satellites, vibrations and surfaces are left out.", "The remaining notes are on the crystal's structure and ground state.", "r²SCAN puts Cu's and Ag's filled d levels too high, so such a compound's gap is typically 0.6 to 1.1 eV too narrow, and can close."], "caution": "Some of these results are doubtful; see the notes after them.", "structure": {"cell": {"a": 5.803, "c": 11.67}, "sites": [["Cu", "4a", 0, 0, 0], ["In", "4b", 0, 0, 0.5], ["Se", "8d", 0.2205, 0.25, 0.125]], "relaxed_in": "r²SCAN", "starting_structure": "a measured one from the Crystallography Open Database"}, "values": {"binding_energy_from_the_valence_band_top_eV": null, "counted_from": "the valence band's top"}, "ground_state": {"method": "r²SCAN", "program": "dft", "energy_above_hull_meV_per_atom": 0, "magnetic_order": "none"}, "notes_on_the_results": {"notes": ["The hole leaves the supercell charged, and the permittivity with which that is corrected for couldn't be calculated. So the energies are too low, by up to about 1.5 eV in a supercell of the usual size, and aren't counted as this crystal's values. The range over the sites needs no such correction.", "These are the figures that aren't counted. In 441.72 eV.", "In HSE06 it has a gap of 0.8 eV on this calculation's k-points, where its ground state's own bands leave none. The zero is that of those few points."]}, "run_times": {"this_property": ["HSE06 single point (8 atoms, 128 k-points): 37 s on 16 vCPUs (AMD EPYC).", "HSE06 ΔSCF core-level binding energy from a ground state and a spin-polarised core-hole run (64 atoms, 9 k-points): 66 min on 32 vCPUs (Intel Xeon).", "r²SCAN single point, 2 runs (8 atoms): 7 s (72 k-points) and 11 s (128 k-points) on 4 vCPUs (AMD EPYC).", "r²SCAN ΔSCF core-level binding energy from a ground state and a spin-polarised core-hole run (64 atoms, 16 k-points): 6.0 min on 16 vCPUs (AMD EPYC).", "Together these used 37 vCPU-hours."]}}